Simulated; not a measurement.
{"material": "ZrSi on AlGaAs₂(110)", "family": "semiconductors under one contact", "design": {"semiconductor": "AlGaAs2", "face": "(110)", "contact": "ZrSi"}, "name": "ZrSi on AlGaAs₂(110)", "semiconductor": "AlGaAs2", "semiconductor_face": "(110)", "contact": "ZrSi", "contact_structure": "FeB type", "contact_space_group": "Pnma", "spin": "none, so any magnetic order is left out", "terminating_element": null, "segregated_element": null, "method": "Periodic cells of alternating semiconductor and contact, each with two interfaces and its own orientation of the contact, which takes the strain. The learned potential PET-MAD chose each cell's endings and arrangement. Our DFT code then relaxed all but the semiconductor's middle in r²SCAN (PAW, 480 eV). A barrier joins r²SCAN's Fermi level to the bulk's HSE06 band edges through the electrostatic potential in that middle, with spin–orbit coupling in the valence edge. It and the interface energy are means of the cell's two interfaces. The interface energy is against the bulk semiconductor and the strained contact, whose strain energy is the learned potential's, at the chemical potentials given, which are in the middle of any range that is left free, and against the pure element for any added atoms. That with no reservoir has each cell at the potentials that favour it least, of those that the two crystals allow with the difference between the two mixed elements held as given. A relaxation has settled once its forces are under 0.12 eV/Å and the next step promises under 0.03 eV, or once they are under 0.35 eV/Å and two steps have gained under 0.03 eV.", "check_against_measurements": {"summary": "The calculated electron barriers were compared with 84 published values, for cleanly laid metals and a few silicides on 16 semiconductors, and their difference between two semiconductors under one contact was 0.42 eV off (root mean square), or 0.38 eV without two partly finished cases. Diamond, SiC, GaN and ZnO were then set aside, as their barriers had been 0.6 to 1.2 eV off in separate checks of changing the contact, and on the other eleven it was 0.30 eV off, against 0.58 eV for predicting none, with barriers that were 0.16 eV too low on average, and nearly 0.4 eV on ZnS, ZnTe and CdTe. The difference between two contacts on one III–V crystal was worse than predicting none, and so was that between two nitrides or other such compounds on Si or Ge. On Ge, counting a later comparison, six of the seven contacts that were calculated under 0.35 eV measure 0.49 to 0.60. The ordered alloys, InAs, GaSb, AlSb, AlP, BP, BAs, BeTe, CdSe, the polar faces of CdS, compound contacts on any of these but Si and Ge, hole barriers, interface energies and the effect of changing the face are unchecked.", "properties": {"electron barrier": {"bar": "missed, with an error in a change of 0.42 eV, against a bar of 0.40 and 1.50 for predicting no change, once two partly finished cases are counted", "least_change_taken_as_resolved": "0.45 eV"}}, "failed": {"a barrier's change between two contacts on one III–V crystal": "an error in a change of 0.22 eV, against a bar of 0.40 and 0.17 for predicting no change", "a barrier's change between two nitrides or other such compounds on Si or Ge": "an error in a change of 0.36 eV, against a bar of 0.40 and 0.26 for predicting no change"}}, "notes": ["arsenic's chemical potential is against its layers as r²SCAN relaxed them, which lie much further apart than in grey arsenic", "every interface is clean and at 0 K; the search lets the outer 3 to 4 Å of each crystal mix, which for a reactive metal can take up most or all of the contact, as that may be only 11 Å thick", "the search is short and can miss the lowest arrangement, and the barriers have no image lowering or band bending", "the k-mesh is shifted to leave out the zone's centre, so states at a band's very edge aren't sampled; a negative barrier means that the Fermi level lies in the band, and its size is rough", "VASP supplied the band edges' small steps from the k-mesh to the true extrema, and the spin–orbit shift", "the two mixed elements' chemical potentials differ as the energies of formation of AlAs and GaAs do, or as nearly as the contact allows", "AlGaAs₂ is an ordered crystal, which stands for the alloy with equal parts", "a parent compound's calculated gap is 0.2 to 0.4 eV too narrow, so this crystal's is probably narrower than the real alloy's"], "caution": "Some of these results are doubtful; see the notes after them.", "electron_barrier_eV": 0.85, "hole_barrier_eV": 0.89, "hse06_band_gap_eV": 1.74, "interface_energy_J_per_m2": 0.33, "interface_energy_with_no_reservoir_J_per_m2": 1.39, "values_are": "means over the cells", "cells_without_a_result": 0, "barrier_standard_error_eV": 0.11, "barrier_standard_error_is": "from the difference between a cell's two interfaces", "chemical_potentials_against_the_elements_eV": {"Al": -0.79, "Ga": -0.45, "As": -0.45, "Zr": -0.99, "Si": -0.99}, "cells": [{"contact_face": "(110)", "contact_strains_percent": [6.6, 0.8], "area_angstrom2": 45.5, "formula": "Al12As28Ga12Si12Zr17", "electron_barrier_eV": 0.87, "hole_barrier_eV": 0.87, "interface_energy_J_per_m2": 0.49, "rough_electron_barriers_at_the_semiconductors_upper_and_lower_faces_from_the_field_in_its_middle_eV": [0.99, 0.75], "depth_of_the_deepest_atom_whose_bonding_differs_from_the_bulks_angstrom": 3.9, "k_mesh": [6, 4, 1], "largest_force_eV_per_angstrom": 0.092, "relaxation_settled": true, "thickest_mixed_layer_angstrom": 2.4, "contact_atoms": 29, "contact_atoms_over_3.6_angstrom_from_the_semiconductors": 14, "structure_from_the_learned_potential": {"lattice_angstrom": [[0.0, 5.667, 0.0], [-8.029, 0.0, 0.0], [-1.94, 0.01, 38.159]], "species": ["Zr", "Si", "Si", "Zr", "Zr", "As", "Si", "Zr", "Zr", "As", "Ga", "Zr", "As", "As", "Ga", "As", "Al", "Al", "As", "Ga", "As", "Ga", "As", "Al", "Al", "As", "As", "Ga", "As", "Ga", "As", "Al", "Al", "As", "As", "Ga", "As", "Ga", "As", "Al", "Al", "As", "As", "Ga", "As", "Ga", "As", "As", "As", "Al", "Al", "As", "Ga", "Ga", "As", "Al", "As", "As", "Al", "As", "Zr", "Zr", "Si", "As", "Zr", "Zr", "Si", "Si", "Zr", "Zr", "Si", "Si", "Zr", "Zr", "Si", "Si", "Zr", "Zr", "Si", "Si", "Zr"], "cartesian_positions_angstrom": [[-4.955, 1.708, -15.501], [-5.777, 4.456, -15.043], [-2.321, 1.557, -14.816], [-3.097, 4.532, -14.368], [-0.064, 5.895, -13.879], [-0.822, 3.09, -13.225], [-5.462, 0.346, -13.208], [-6.18, 3.045, -12.686], [-3.21, 1.679, -12.274], [-3.959, 4.408, -11.743], [-7.169, 5.843, -11.177], [-1.366, 4.366, -10.854], [-5.715, 1.818, -10.191], [-1.662, 1.486, -10.019], [-3.866, 0.298, -9.687], [-8.037, 4.354, -8.195], [-6.09, 2.912, -8.005], [-1.876, 2.835, -7.96], [-3.968, 4.238, -7.984], [-4.015, 0.0, -6.022], [-6.022, 1.422, -6.022], [0.0, 0.0, -6.022], [-2.007, 1.422, -6.022], [-6.022, 2.833, -4.015], [-2.007, 2.833, -4.015], [-4.015, 4.245, -4.015], [0.0, 4.245, -4.015], [-4.015, 0.0, -2.007], [-6.022, 1.422, -2.007], [0.0, 0.0, -2.007], [-2.007, 1.422, -2.007], [-6.022, 2.833, 0.0], [-2.007, 2.833, 0.0], [-4.015, 4.245, 0.0], [0.0, 4.245, 0.0], [-4.015, 0.0, 2.007], [-6.022, 1.422, 2.007], [0.0, 0.0, 2.007], [-2.007, 1.422, 2.007], [-6.022, 2.833, 4.015], [-2.007, 2.833, 4.015], [-4.015, 4.245, 4.015], [0.0, 4.245, 4.015], [-4.015, 0.0, 6.022], [-6.022, 1.422, 6.022], [0.0, 0.0, 6.022], [-2.007, 1.422, 6.022], [-8.008, 4.229, 8.033], [-4.045, 4.263, 8.056], [-2.029, 2.872, 7.977], [-6.009, 2.8, 8.074], [-2.019, 1.339, 9.874], [-7.976, 5.715, 9.991], [-4.089, 5.636, 10.123], [-6.023, 1.492, 10.196], [-1.958, 2.925, 11.645], [-0.005, 4.456, 12.101], [-4.026, 4.149, 12.146], [-6.187, 2.758, 12.418], [-1.463, 1.631, 13.662], [-2.184, 4.586, 14.125], [-7.222, 5.941, 14.49], [-7.948, 3.124, 14.905], [-4.561, 0.349, 15.077], [-5.372, 3.072, 15.612], [-2.349, 1.72, 16.22], [-3.158, 4.412, 16.614], [-7.684, 1.638, 16.836], [-0.49, 4.538, 17.259], [-5.456, 5.902, 17.773], [-6.292, 3.147, 18.179], [-2.811, 0.294, 18.5], [-3.641, 3.066, 18.929], [-0.58, 1.687, 19.413], [-1.412, 4.441, 19.848], [-5.957, 1.617, 20.098], [-6.791, 4.521, 20.536], [-3.738, 5.893, 21.047], [-4.57, 3.137, 21.478], [-1.079, 0.316, 21.742], [-1.928, 3.078, 22.207]]}, "structure_relaxed_in_r2scan": {"lattice_angstrom": [[0.0, 5.667, 0.0], [-8.029, 0.0, 0.0], [-1.827, -0.034, 38.184]], "species": ["Zr", "Si", "Si", "Zr", "Zr", "As", "Si", "Zr", "Zr", "As", "Ga", "Zr", "As", "As", "Ga", "As", "Al", "Al", "As", "Ga", "As", "Ga", "As", "Al", "Al", "As", "As", "Ga", "As", "Ga", "As", "Al", "Al", "As", "As", "Ga", "As", "Ga", "As", "Al", "Al", "As", "As", "Ga", "As", "Ga", "As", "As", "As", "Al", "Al", "As", "Ga", "Ga", "As", "Al", "As", "As", "Al", "As", "Zr", "Zr", "Si", "As", "Zr", "Zr", "Si", "Si", "Zr", "Zr", "Si", "Si", "Zr", "Zr", "Si", "Si", "Zr", "Zr", "Si", "Si", "Zr"], "cartesian_positions_angstrom": [[-5.028, 1.722, -15.531], [-5.816, 4.485, -15.043], [-2.38, 1.589, -14.795], [-3.107, 4.538, -14.361], [-0.117, 5.916, -13.906], [-0.813, 3.063, -13.202], [-5.462, 0.373, -13.214], [-6.15, 3.048, -12.669], [-3.228, 1.706, -12.233], [-3.895, 4.447, -11.76], [-7.172, 5.872, -11.254], [-1.31, 4.337, -10.847], [-5.712, 1.813, -10.194], [-1.618, 1.464, -10.009], [-3.849, 0.309, -9.691], [-8.031, 4.366, -8.183], [-6.088, 2.906, -8.023], [-1.859, 2.822, -7.967], [-3.958, 4.233, -7.996], [-4.015, 0.0, -6.022], [-6.022, 1.422, -6.022], [0.0, 0.0, -6.022], [-2.007, 1.422, -6.022], [-6.022, 2.833, -4.015], [-2.007, 2.833, -4.015], [-4.015, 4.245, -4.015], [0.0, 4.245, -4.015], [-4.015, 0.0, -2.007], [-6.022, 1.422, -2.007], [0.0, 0.0, -2.007], [-2.007, 1.422, -2.007], [-6.022, 2.833, 0.0], [-2.007, 2.833, 0.0], [-4.015, 4.245, 0.0], [0.0, 4.245, 0.0], [-4.015, 0.0, 2.007], [-6.022, 1.422, 2.007], [0.0, 0.0, 2.007], [-2.007, 1.422, 2.007], [-6.022, 2.833, 4.015], [-2.007, 2.833, 4.015], [-4.015, 4.245, 4.015], [0.0, 4.245, 4.015], [-4.015, 0.0, 6.022], [-6.022, 1.422, 6.022], [0.0, 0.0, 6.022], [-2.007, 1.422, 6.022], [-8.006, 4.236, 8.024], [-4.036, 4.272, 8.04], [-2.023, 2.871, 7.986], [-6.006, 2.813, 8.071], [-2.001, 1.346, 9.883], [-7.959, 5.716, 9.988], [-4.066, 5.642, 10.104], [-6.006, 1.498, 10.176], [-1.952, 2.949, 11.653], [0.005, 4.461, 12.087], [-4.024, 4.177, 12.098], [-6.151, 2.785, 12.387], [-1.529, 1.66, 13.702], [-2.208, 4.574, 14.151], [-7.283, 5.926, 14.514], [-7.982, 3.132, 14.908], [-4.617, 0.295, 15.096], [-5.391, 3.056, 15.624], [-2.408, 1.698, 16.229], [-3.186, 4.411, 16.617], [-7.702, 1.637, 16.832], [-0.501, 4.532, 17.272], [-5.481, 5.914, 17.788], [-6.298, 3.142, 18.188], [-2.829, 0.277, 18.508], [-3.645, 3.081, 18.945], [-0.585, 1.676, 19.406], [-1.411, 4.447, 19.878], [-5.95, 1.625, 20.094], [-6.769, 4.504, 20.544], [-3.732, 5.896, 21.061], [-4.535, 3.107, 21.514], [-1.049, 0.309, 21.749], [-1.875, 3.072, 22.239]]}}, {"contact_face": "(100)", "contact_strains_percent": [6.6, 5.8], "area_angstrom2": 45.5, "formula": "Al13As28Ga12Si16Zr20", "electron_barrier_eV": 0.82, "hole_barrier_eV": 0.92, "interface_energy_J_per_m2": 0.18, "rough_electron_barriers_at_the_semiconductors_upper_and_lower_faces_from_the_field_in_its_middle_eV": [1.0, 0.65], "k_mesh": [4, 4, 1], "largest_force_eV_per_angstrom": 0.109, "relaxation_settled": true, "thickest_mixed_layer_angstrom": 0.0, "contact_atoms": 36, "contact_atoms_over_3.6_angstrom_from_the_semiconductors": 24, "structure_from_the_learned_potential": {"lattice_angstrom": [[4.015, 5.667, 0.0], [-4.015, 5.667, 0.0], [0.07, 0.117, 41.924]], "species": ["Si", "Si", "Si", "Si", "Zr", "Zr", "Zr", "Zr", "As", "As", "Al", "As", "As", "Ga", "Ga", "Al", "Al", "As", "As", "Ga", "As", "Ga", "As", "Al", "Al", "As", "As", "Ga", "As", "Ga", "As", "Al", "Al", "As", "As", "Ga", "As", "Ga", "As", "Al", "Al", "As", "As", "Ga", "As", "Ga", "As", "As", "As", "Al", "Al", "As", "As", "Ga", "Ga", "Al", "Al", "As", "As", "As", "As", "Zr", "Zr", "Zr", "Zr", "Si", "Si", "Si", "Si", "Zr", "Zr", "Zr", "Zr", "Si", "Si", "Si", "Si", "Zr", "Zr", "Zr", "Zr", "Si", "Si", "Si", "Si", "Zr", "Zr", "Zr", "Zr"], "cartesian_positions_angstrom": [[-0.071, 11.494, -15.235], [-0.087, 5.816, -15.218], [-2.08, 7.285, -14.568], [1.924, 7.291, -14.544], [1.948, 4.387, -13.924], [-2.119, 4.38, -13.902], [-0.06, 1.531, -12.655], [-0.095, 7.16, -12.625], [-0.124, 4.338, -12.073], [-0.034, 10.009, -11.999], [1.916, 3.433, -11.088], [2.04, 7.28, -10.322], [-1.893, 6.894, -10.147], [-0.098, 11.326, -9.918], [0.556, 5.376, -9.916], [-2.007, 8.424, -8.102], [1.992, 8.459, -8.11], [-0.015, 9.874, -7.987], [-0.005, 4.168, -7.93], [4.015, 5.667, -6.022], [-2.007, 7.089, -6.022], [0.0, 5.667, -6.022], [2.007, 7.089, -6.022], [2.007, 2.833, -4.015], [2.007, 8.5, -4.015], [0.0, 9.911, -4.015], [0.0, 4.245, -4.015], [4.015, 5.667, -2.007], [-2.007, 7.089, -2.007], [0.0, 5.667, -2.007], [2.007, 7.089, -2.007], [-2.007, 8.5, 0.0], [2.007, 8.5, 0.0], [0.0, 9.911, 0.0], [0.0, 4.245, 0.0], [4.015, 5.667, 2.007], [-2.007, 7.089, 2.007], [0.0, 5.667, 2.007], [2.007, 7.089, 2.007], [-2.007, 8.5, 4.015], [2.007, 8.5, 4.015], [0.0, 9.911, 4.015], [0.0, 4.245, 4.015], [4.015, 5.667, 6.022], [-2.007, 7.089, 6.022], [0.0, 5.667, 6.022], [2.007, 7.089, 6.022], [-0.002, 4.259, 8.073], [-0.002, 9.926, 8.071], [2.005, 8.522, 7.993], [-2.01, 8.522, 7.993], [2.006, 7.062, 9.957], [-2.01, 7.062, 9.957], [-0.003, 11.324, 10.136], [-0.003, 5.659, 10.137], [2.005, 8.501, 11.88], [-2.01, 8.501, 11.879], [-0.004, 9.987, 12.229], [-0.004, 4.32, 12.229], [1.997, 7.212, 13.91], [-2.018, 7.212, 13.91], [-2.02, 4.457, 14.504], [1.995, 4.457, 14.504], [-0.009, 1.641, 15.722], [-0.009, 7.308, 15.722], [-0.012, 4.559, 16.423], [-0.012, 10.226, 16.424], [-2.018, 3.089, 17.084], [1.997, 3.089, 17.084], [1.996, 5.912, 17.982], [-2.018, 5.912, 17.981], [-0.01, 3.117, 19.009], [-0.01, 8.784, 19.009], [4.006, 5.897, 19.908], [-0.009, 5.897, 19.91], [1.996, 7.428, 20.471], [-2.019, 7.428, 20.47], [1.997, 4.558, 21.385], [-2.019, 4.557, 21.386], [-0.009, 1.723, 22.404], [-0.01, 7.392, 22.404], [-0.014, 10.268, 23.323], [-0.009, 4.598, 23.32], [2.0, 8.735, 23.88], [1.996, 3.072, 23.884], [1.992, 5.96, 24.784], [-2.011, 5.952, 24.776], [-0.014, 3.099, 25.821], [-0.002, 8.76, 25.82]]}, "structure_relaxed_in_r2scan": {"lattice_angstrom": [[4.015, 5.667, 0.0], [-4.015, 5.667, 0.0], [0.058, 0.094, 41.805]], "species": ["Si", "Si", "Si", "Si", "Zr", "Zr", "Zr", "Zr", "As", "As", "Al", "As", "As", "Ga", "Ga", "Al", "Al", "As", "As", "Ga", "As", "Ga", "As", "Al", "Al", "As", "As", "Ga", "As", "Ga", "As", "Al", "Al", "As", "As", "Ga", "As", "Ga", "As", "Al", "Al", "As", "As", "Ga", "As", "Ga", "As", "As", "As", "Al", "Al", "As", "As", "Ga", "Ga", "Al", "Al", "As", "As", "As", "As", "Zr", "Zr", "Zr", "Zr", "Si", "Si", "Si", "Si", "Zr", "Zr", "Zr", "Zr", "Si", "Si", "Si", "Si", "Zr", "Zr", "Zr", "Zr", "Si", "Si", "Si", "Si", "Zr", "Zr", "Zr", "Zr"], "cartesian_positions_angstrom": [[-0.057, 11.535, -15.216], [-0.073, 5.852, -15.214], [-2.063, 7.295, -14.535], [1.935, 7.298, -14.519], [1.942, 4.4, -13.892], [-2.085, 4.392, -13.905], [-0.043, 1.52, -12.578], [-0.066, 7.122, -12.534], [-0.148, 4.347, -12.034], [-0.002, 10.012, -12.017], [1.959, 3.41, -11.082], [1.999, 7.324, -10.341], [-1.934, 6.882, -10.142], [-0.154, 11.318, -9.935], [0.769, 5.264, -9.908], [-2.043, 8.422, -8.122], [1.973, 8.469, -8.116], [-0.043, 9.879, -7.987], [-0.029, 4.181, -7.924], [4.015, 5.667, -6.022], [-2.007, 7.089, -6.022], [0.0, 5.667, -6.022], [2.007, 7.089, -6.022], [2.007, 2.833, -4.015], [2.007, 8.5, -4.015], [0.0, 9.911, -4.015], [0.0, 4.245, -4.015], [4.015, 5.667, -2.007], [-2.007, 7.089, -2.007], [0.0, 5.667, -2.007], [2.007, 7.089, -2.007], [-2.007, 8.5, 0.0], [2.007, 8.5, 0.0], [0.0, 9.911, 0.0], [0.0, 4.245, 0.0], [4.015, 5.667, 2.007], [-2.007, 7.089, 2.007], [0.0, 5.667, 2.007], [2.007, 7.089, 2.007], [-2.007, 8.5, 4.015], [2.007, 8.5, 4.015], [0.0, 9.911, 4.015], [0.0, 4.245, 4.015], [4.015, 5.667, 6.022], [-2.007, 7.089, 6.022], [0.0, 5.667, 6.022], [2.007, 7.089, 6.022], [-0.001, 4.266, 8.066], [-0.001, 9.932, 8.066], [2.006, 8.52, 8.006], [-2.009, 8.52, 8.006], [2.005, 7.057, 9.958], [-2.009, 7.057, 9.958], [-0.002, 11.316, 10.15], [-0.002, 5.649, 10.15], [2.005, 8.481, 11.897], [-2.01, 8.481, 11.897], [-0.003, 9.974, 12.229], [-0.003, 4.307, 12.229], [2.001, 7.179, 13.927], [-2.014, 7.18, 13.927], [-2.014, 4.436, 14.488], [2.001, 4.436, 14.488], [-0.006, 1.658, 15.734], [-0.006, 7.325, 15.733], [-0.007, 4.605, 16.422], [-0.007, 10.272, 16.422], [-2.014, 3.116, 17.123], [2.001, 3.115, 17.122], [2.001, 5.949, 17.97], [-2.014, 5.951, 17.968], [-0.005, 3.139, 19.038], [-0.008, 8.806, 19.038], [4.009, 5.903, 19.888], [-0.008, 5.903, 19.887], [2.001, 7.429, 20.469], [-2.014, 7.43, 20.472], [2.0, 4.549, 21.326], [-2.013, 4.546, 21.324], [-0.008, 1.71, 22.411], [-0.005, 7.376, 22.41], [-0.004, 10.257, 23.261], [-0.01, 4.59, 23.26], [2.0, 8.749, 23.836], [2.002, 3.08, 23.833], [1.998, 5.961, 24.69], [-2.01, 5.968, 24.68], [-0.003, 3.124, 25.767], [-0.01, 8.792, 25.77]]}}], "notes_on_the_results": {"notes": ["in cells 1 and 2 the two interfaces together are rich in the semiconductor's anions, as the search could choose among a face's endings and add atoms; a real contact with fewer to draw on could have another barrier", "in 1 of its 2 cells the two crystals have mixed, so the interface isn't abrupt: the barrier there is that of the mixed layer found, and not of the contact's own crystal and face, and the interface energy includes the heat of that reaction, as far as this thin cell and short search let it go", "the search could add or remove atoms at the chemical potentials given, as if from a reservoir, and the interface energy includes what that gained; had the two crystals been their only source, with pure elements left over or the alloy's proportions shifted, the same cells would give 1.39 J/m², or less if those elements reacted in turn"]}, "run_times": ["structure search with the learned potential PET-MAD, 3 runs (81 to 131 atoms): 410 to 707 s each on 16 vCPUs (AMD EPYC, Intel Xeon).", "r²SCAN relaxation in our DFT code, 2 runs (81 to 89 atoms): 46 to 104 s each on 16 vCPUs (AMD EPYC, Intel Xeon).", "r²SCAN single point in our DFT code (81 atoms): 206 s on 16 vCPUs (AMD EPYC).", "r²SCAN single point in our DFT code (89 atoms): 95 s on 16 vCPUs (AMD EPYC)."]}